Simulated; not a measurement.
{"formula": "Mn2Ta2O7", "space_group": "C2/m", "property": "magnetocrystalline anisotropy and orbital moments", "method": {"name": "r²SCAN with spin–orbit coupling, in the projected form, by second variation", "program": "dft", "known_error": "On insulators with first-row d³ or high-spin d⁵ ions in our tests, it missed the measured anisotropy by up to 0.35 meV per magnetic atom. On eight of those in the DFT code, second variation missed by up to 0.13 meV, which was half of that crystal's measured value, and gave the wrong sign for one with a tiny anisotropy. r²SCAN has no unique form for spins that can tilt. On 60 random magnets with small cells, in the DFT code but with older PAW data and coarser k-meshes, the spin–orbit part in its multicollinear form, which we trust less, differed from the projected form's by a median of 21%, and had the other sign for 6. In the projected form, second variation came within 10% of self-consistent runs for 56 of the 58 of those that had both."}, "notes": ["These values belong to the calculated collinear order, which may well not be the real one, and another order would have others.", "With so heavy an element, second variation can be a third off a self-consistent result.", "The anisotropy is for 0 K, and includes the dipolar energy. We haven't tested the orbital moments against measurements.", "An element's sites are numbered as they come in the structure.", "The remaining notes are on the crystal's structure and ground state.", "In our tests on oxides of divalent Mn or Ni, the gap in r²SCAN with a U was mostly too narrow, by up to 1.8 eV.", "r²SCAN+U can choose the wrong magnetic order, or give one to a crystal that really has none."], "caution": "The crystal's structure or ground state is in some doubt; see the notes after the results.", "values": {"anisotropy_constant_MJ_per_m3": 0.27, "anisotropy_energy_meV_per_magnetic_atom": 0.13, "easy_axis": "b", "hard_axis": "[−0.19 0 1]", "direction_is_clear_of_the_known_error": false, "orbital_moments_μB": {"spins along b": {"Ta": -0.002}, "spins along [201]": {"Ta": -0.004}}}, "structure": {"cell": {"a": 6.615, "b": 9.021, "c": 5.372, "beta": 100.66}, "sites": [["Mn", "4g", 0, 0.3095, 0], ["Ta", "4i", 0.256, 0, 0.391], ["O", "2c", 0, 0, 0.5], ["O", "4i", 0.4368, 0, 0.7174], ["O", "8j", 0.2263, 0.1715, 0.2019]], "relaxed_in": "r²SCAN+U (U = 1.7 eV on Mn)", "starting_structure": "a calculated one from the Alexandria database"}, "ground_state": {"method": "r²SCAN+U", "program": "dft", "energy_above_hull_meV_per_atom": 65, "magnetic_order": "antiferromagnetic"}, "notes_on_the_results": {"notes": ["In the calculated order, spins are parallel out to 3.48 Å, and opposed in all of the Mn–Mn pairs at 5.37 Å and in none at 5.59 Å. The real crystal's pattern can be another.", "Spin–orbit coupling is added to the collinear state by second variation. In r²SCAN the spin moments within atomic spheres are Mn ±4.15, O2 ±0.04, O3 ±0.04 μB. This calculation leaves out the U, so its moments and gap differ from the ground state's. Without spin–orbit coupling, and on a rough k-mesh, the gap is about 2.7 eV.", "The easiest direction comes out as b. Spins along [201] cost 0.133 meV per magnetic atom more, and along [−0.19 0 1], the hardest, 0.287. The barrier between the first two is K = 0.270 MJ/m³. In our tests on insulators semilocal functionals have missed by as much as this K, so which direction is easiest is in some doubt.", "In meV per magnetic atom, the energy along [201] less that along b is made of +0.124 from spin–orbit coupling in second variation and +0.009 from the dipolar fields between the atoms (without a sample's shape). Half the change in each element's spin–orbit energy is Mn +0.054, Ta +0.068, O −0.002. That splits what two elements cause together equally between them, and would add up to the first part if second order were exact.", "Orbital moments are means over a site's atoms, projected on orthogonalised (Löwdin) atomic orbitals, in second variation, and positive where parallel to the atom's spin.", "The dipolar part is summed over the spin density of the run without spin–orbit coupling. It leaves out each atom's field on itself, taking an atom to be all the points that lie nearest to it. With touching spheres as the atoms, it would be +0.015 meV per magnetic atom, in place of +0.009.", "In its projected form, r²SCAN sees the spin density only along the direction that is being tested, so a tilt of the spins away from that direction has no exchange field.", "The finest k-mesh has 256 points, with a smearing of 0.05 eV. The directions are compared by their free energies at that smearing. The PAW data and the cutoff, of 594 eV, are the defaults of the DFT code.", "The remaining notes are on the crystal's structure and ground state.", "Learned potentials relaxed some other structures of this formula and put them higher, and DFT didn't calculate them, so one may still be lower."]}, "run_times": {"this_property": ["r²SCAN single point (22 atoms, 32 k-points, spin-polarised): 16 s on 4 vCPUs (Intel Xeon).", "NumPy and SciPy, dipolar sum over the spin density: 11 s on 4 vCPUs (Intel Xeon).", "r²SCAN single point with force-theorem magnetic anisotropy, continued from the converged state, 2 runs (22 atoms, 32 k-points, spin-polarised): 86 s and 4.5 min (256-point k-mesh for the non-self-consistent bands) on 4 vCPUs (Intel Xeon).", "Together these used 25 vCPU-minutes."]}}